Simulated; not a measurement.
{"formula": "Rb2NiCl6", "space_group": "Fm-3m", "property": "relaxed structure and formation energy", "method": {"name": "r²SCAN+U+rVV10 (U = 2.4 eV on Ni)", "program": "dft", "known_error": "On oxides and halides with a U in our tests, it missed measured formation enthalpies by 0.03 eV per atom and volumes by 2% on average. Its competing phases and elements may have used any of our builds. Put on one zero, their energies agreed within 0.13 meV per atom in nine of ten, but about one magnetic run in fifty ended in another state."}, "notes": ["A learned potential took the relaxation's first steps, and DFT finished it. No distortion of lower symmetry was looked for, except any that an order of spins or orbitals brings, so the crystal may be unstable against one.", "The hull is built from a list of measured and predicted phases of these elements, in the same method. Most of those were relaxed by a learned potential and then loosely by DFT, which in a few left the potential's cell as it was.", "The energies of the metals with a U, and of O₂, F₂ and Cl₂, each have a shift that is fitted to measured formation enthalpies.", "The formation energy is relative to bcc Rb, Ni's fitted energy and Cl₂'s fitted energy.", "Our list of phases has no other structure of this formula, so none was compared.", "In a compound of low-spin Fe, Co or Ni without moments, the gap in r²SCAN+U+rVV10 can be too wide as well as too narrow."], "values": {"formation_energy_eV_per_atom": -1.336, "energy_above_hull_meV_per_atom": 75, "band_gap_eV": 0.67, "gap_is_direct": false, "least_direct_gap_eV": 0.7, "density_g_per_cm3": 3.26, "volume_Å3_per_atom": 25.06, "magnetic_order": "none", "dimensions_of_bonding": 3, "is_polar": false, "nearest_neighbours_Å": {"Ni–Cl": 2.23, "Rb–Cl": 3.42}, "neighbours": {"Rb": "12 Cl at 3.42 Å [RbCl₁₂ cuboctahedron]", "Ni": "6 Cl at 2.23 Å [NiCl₆ octahedron]", "Cl": "1 Ni at 2.23 Å and 4 Rb at 3.42 Å"}, "lowest_mixture_of_other_formulas": [{"formula": "RbNiCl3", "space_group": "P6_3/mmc", "share_of_atoms": 0.556, "formation_energy_eV_per_atom": -1.567, "structure_is_from": "the Materials Project"}, {"formula": "RbCl3", "space_group": "Pnma", "share_of_atoms": 0.444, "formation_energy_eV_per_atom": -1.216, "structure_is_by_analogy": true}], "energy_above_that_mixture_meV_per_atom": 75}, "structure": {"cell": {"a": 9.663}, "sites": [["Rb", "8c", 0.25, 0.25, 0.25], ["Ni", "4a", 0, 0, 0], ["Cl", "24e", 0.2311, 0, 0]], "relaxed_in": "r²SCAN+U+rVV10 (U = 2.4 eV on Ni)", "before_relaxation": {"source": "a calculated one from the Alexandria database", "space_group": "Fm-3m", "cell": {"a": 10.033}, "sites": [["Rb", "8c", 0.25, 0.25, 0.25], ["Ni", "4a", 0, 0, 0], ["Cl", "24e", 0.2243, 0, 0]]}}, "notes_on_the_results": {"notes": ["With a gap as narrow as this crystal's, r²SCAN+U+rVV10 can put the wrong valley lowest, as it does in Ge.", "The relaxed crystal is itself among the listed phases, one built by analogy with a form of Rb₂MnCl₆.", "No lower state came from starting with parallel spins.", "Occupations of the d shells' natural orbitals, out of 1 for each spin, with U = 2.4 eV on Ni: Ni, 1.00 × 3, 0.60 × 2 in both spins.", "The band gap is indirect, from Γ to X. The least direct gap lies at X."]}, "run_times": {"relaxation_and_ground_state": ["The learned potential PET-OMat, first guess at the structure, which DFT may not use (9 atoms): 11 s on 4 vCPUs (Intel Xeon).", "r²SCAN+U+rVV10 single point, 10 runs (9 atoms): from 7 s (4×4×4 k-mesh, light settings) to 33 s (4×4×4 k-mesh, spin-polarised) on 4 vCPUs (Intel Xeon), summing to 3.3 min.", "r²SCAN+U+rVV10 relaxation (9 atoms, 4×4×4 k-mesh, 5 steps): 16 s on 4 vCPUs (Intel Xeon).", "r²SCAN+U+rVV10 search for the lowest filling of the orbitals (9 atoms, 2×2×2 k-mesh, spin-polarised, light settings): 1.8 min on 4 vCPUs (Intel Xeon).", "r²SCAN+U+rVV10 single point with band energies, 2 runs (9 atoms, 6×6×6 k-mesh): 11 s (bands at 5 k-points) and 13 s (bands at 29 k-points) on 4 vCPUs (Intel Xeon).", "Together these used 24 vCPU-minutes."]}}